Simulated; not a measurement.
{"formula": "Sc5Pd2Pt", "space_group": "I4/mcm", "property": "electric field gradients and quadrupole couplings", "method": {"name": "r²SCAN", "program": "our DFT code", "known_error": "These runs use our DFT code's usual PAW data, as the ground state did."}, "notes": ["The gradients are for atoms at rest. Vzz is the tensor's principal value of largest size. A coupling is the size of eQVzz/h, for the isotope's tabulated quadrupole moment Q (Stone, IAEA, INDC(NDS)-0833, 2021). A site's number counts its element's sites in the structure's order.", "Spin–orbit coupling is left out, which can move the gradients at and beside Pt. In our tests it moved some heavy elements' by next to nothing, and Bi's in Bi₂Se₃ by over half.", "We haven't compared a gradient at Pt with measurement, so the known error doesn't cover it.", "The gradients are those of the magnetic state, whose order, uneven filling of the orbitals or slight distortion can give a site a gradient or an asymmetry that the structure's symmetry forbids. Where it makes a site's atoms differ, the largest is given. An NQR line leaves out the hyperfine field of that order, which would split it."], "caution": "Some of these results are doubtful; see the notes after them.", "values": {"sites": {"Sc1": {"Vzz_1e21_V_per_m2": 3.06, "asymmetry": 0.0, "isotope": "45Sc", "quadrupole_coupling_size_MHz": 16.3, "highest_NQR_line_MHz": 3.49}, "Sc2": {"Vzz_1e21_V_per_m2": 2.18, "asymmetry": 0.36, "isotope": "45Sc", "quadrupole_coupling_size_MHz": 11.6, "highest_NQR_line_MHz": 2.45}, "Pd": {"Vzz_1e21_V_per_m2": 13.4, "asymmetry": 0.28, "isotope": "105Pd", "quadrupole_coupling_size_MHz": 214, "highest_NQR_line_MHz": 63.2}, "Pt": {"Vzz_1e21_V_per_m2": 2.01, "asymmetry": 0.0, "Vzz_axis": "along c"}}}, "structure": {"cell": {"a": 6.79, "c": 13.881}, "sites": [["Sc", "4c", 0, 0, 0], ["Sc", "16l", 0.1703, 0.6703, 0.1517], ["Pd", "8h", 0.3634, 0.8634, 0], ["Pt", "4a", 0, 0, 0.25]], "relaxed_in": "r²SCAN", "starting_structure": "a calculated one from the Alexandria database"}, "ground_state": {"method": "r²SCAN", "program": "our DFT code", "energy_above_hull_meV_per_atom": 65, "magnetic_order": "ferromagnetic", "kind_of_order_is_decided_in_this_method": false}, "notes_on_the_results": {"notes": ["By Löwdin's projections in our DFT code, Pt's d orbitals hold 9.00 electrons, and dxy + dx²−y² − (dxz + dyz)/2 − dz² is −0.02, with z along the axis of Vzz. These counts move charge from anions to cations, so they compare only between sites with like neighbours, and to about 0.03 electron. A positive imbalance makes Vzz more positive, but uneven p orbitals, which aren't counted, often outweigh it.", "The gradient at Pd and Pt is what is left of large parts that cancel. In our repeats of gradients over 0.3 × 10²¹ V/m² that passed our other checks, our DFT code's and VASP's sizes differed by over a quarter at 3 of 36 sites of Pd.", "At Sc1, Sc2 and Pd, a coarser mesh of k-points may change the gradient by up to a quarter, or by 0.04 × 10²¹ V/m² where it is small.", "The remaining notes are on the crystal's structure and ground state.", "DFT often gives a metal weak moments that the real one lacks, so this one's may not be real."]}, "run_times": {"this_property": ["Our DFT code, r²SCAN single point with electric field gradients (16 atoms, 600 k-points, spin-polarised): 72 s on 16 vCPUs (AMD EPYC).", "Our DFT code, r²SCAN single point with electric field gradients on a coarser k-mesh as a check (16 atoms, 288 k-points, spin-polarised): 7.3 min on 4 vCPUs (Intel Xeon).", "Our DFT code, r²SCAN single point (16 atoms, 288 k-points, spin-polarised): 71 s on 16 vCPUs (Intel Xeon).", "Together these used 67 vCPU-minutes."]}}